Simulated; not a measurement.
{"formula": "PdIn2Ga3", "space_group": "P6_3/mmc", "property": "relaxed structure and formation energy", "method": {"name": "r²SCAN", "program": "dft", "known_error": "On alloys and other crystals with few anions or none in our tests, it missed measured formation enthalpies by 0.05 eV per atom and volumes by 1.5% on average. Its competing phases and elements may have used any of our builds. Put on one zero, their energies agreed within 0.13 meV per atom in nine of ten, but about one magnetic run in fifty ended in another state."}, "notes": ["A learned potential took the relaxation's first steps, and DFT finished it. No distortion of lower symmetry was looked for, except any that an order of spins or orbitals brings, so the crystal may be unstable against one.", "The hull is built from a list of measured and predicted phases of these elements, in the same method. Most of those were relaxed by a learned potential and then loosely by DFT, which in a few left the potential's cell as it was.", "In our tests the cohesive energies of 22 transition metals missed by 0.4 eV per atom on average, and a compound carries its elements' errors in proportion.", "The states at the Fermi level are averaged over about 0.1 eV.", "The formation energy is relative to fcc Pd (ferromagnetic in r²SCAN, unlike the real metal; the moments lower that metal by about 10 meV per Pd atom), tetragonal In and α-Ga.", "Our list of phases has no other structure of this formula, so none was compared."], "structure": {"cell": {"a": 5.416, "c": 8.965}, "sites": [["Pd", "2a", 0, 0, 0], ["In", "4f", "1/3", "2/3", 0.0656], ["Ga", "6h", 0.8323, 0.6646, 0.25]], "relaxed_in": "r²SCAN", "before_relaxation": {"source": "a calculated one from the Alexandria database", "space_group": "P6_3/mmc", "cell": {"a": 5.457, "c": 9.161}, "sites": [["Pd", "2a", 0, 0, 0], ["In", "4f", "1/3", "2/3", 0.0624], ["Ga", "6h", 0.8325, 0.665, 0.25]]}}, "values": {"formation_energy_eV_per_atom": -0.097, "energy_above_hull_meV_per_atom": 155, "cohesive_energy_eV_per_atom": 3.0, "band_gap_eV": 0.0, "states_at_fermi_level_per_eV_per_atom": 0.32, "unenhanced_sommerfeld_coefficient_mJ_per_K2_per_mol_of_atoms": 0.77, "density_g_per_cm3": 7.95, "volume_Å3_per_atom": 18.98, "magnetic_order": "none", "dimensions_of_bonding": 3, "is_polar": false, "nearest_neighbours_Å": {"Ga–Ga": 2.69, "Pd–Ga": 2.74, "In–Ga": 3.17}, "neighbours": {"Pd": "6 Ga at 2.74 Å and 6 In at 3.18 Å [icosahedron]", "In": "9 Ga (6 at 3.17 and 3 at 3.23 Å), 3 Pd at 3.18 Å and 4 In (1 at 3.31 and 3 at 3.34 Å)", "Ga": "4 Ga (2 at 2.69 and 2 at 2.72 Å), 2 Pd at 2.74 Å and 6 In (4 at 3.17 and 2 at 3.23 Å) [icosahedron]"}, "lowest_mixture_of_other_formulas": [{"formula": "Pd3In7", "space_group": "Im-3m", "share_of_atoms": 0.476, "formation_energy_eV_per_atom": -0.458, "structure_is_from": "the Materials Project"}, {"formula": "Ga", "share_of_atoms": 0.444}, {"formula": "Pd3Ga7", "space_group": "Im-3m", "share_of_atoms": 0.079, "formation_energy_eV_per_atom": -0.418, "structure_is_from": "the Materials Project"}], "energy_above_that_mixture_meV_per_atom": 155}, "notes_on_the_results": {"notes": ["No moments survive from a start with parallel spins."]}, "run_times": {"relaxation_and_ground_state": ["The learned potential PET-MAD, first guess at the structure, which DFT may not use (12 atoms): 13 s on 4 vCPUs (AMD EPYC).", "r²SCAN single point, 4 runs (12 atoms): from 10 s (196 k-points, light settings) to 20 s (486 k-points) on 4 vCPUs (AMD EPYC), summing to 57 s.", "r²SCAN relaxation, 2 runs (12 atoms): 7 s (196 k-points, 6 steps) and 7 s (486 k-points, 5 steps) on 16 vCPUs (AMD EPYC).", "r²SCAN single point with band energies (12 atoms, 320 k-points, bands at 95 k-points): 12 s on 16 vCPUs (AMD EPYC).", "Together these used 12 vCPU-minutes."]}}